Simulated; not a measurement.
{"property": "formation energy and charge levels of a defect in a 2D semiconductor or insulator", "host": "monolayer HfSe₂ (1T)", "formula": "HfSe2", "defect": "an adatom of Li", "symbol": "Li_ad", "series": ["Adatoms on monolayer HfSe₂, with what is put in changing", "Monolayers with Li as an adatom, with the host changing"], "method": "Plane-wave PAW DFT in our DFT code, on a free-standing monolayer that repeats only in its plane, with no symmetry and no vibrations. r²SCAN+rVV10 made 71 rough relaxations in a cell of 36 sites at one k-point, from different sites, remade bonds, random moves and net spins, and from the lowest neutral shapes among 120 relaxations in a learned potential. The search had no starts from the learned potential PET-MAD. In 3,051 other cases its starts gave a neutral form over 0.1 eV (4% of a typical gap) below the other first starts' in 1.0%, and such a form of another defect in 2.4%. That test covered only neutral states. r²SCAN+rVV10 relaxed the lowest few at each charge in the main cell of 108 sites at Γ, and HSE06, which has no dispersion here, relaxed the lowest few of those, and each charge's shape at the next. r²SCAN+rVV10 also tried HSE06's lowest. rev-vdW-DF2 relaxed only r²SCAN+rVV10's lowest, or failing that HSE06's. Each of these three functionals has its own lattice, which is held. Forces were brought under 0.025 eV/Å. The charges from −2 to +2 were tried. The screened hybrid is a single point on HSE06's structure. It is r²SCAN with a share of exact exchange that follows the sheet's calculated screening, from 8% at short range to 100% at long range. Spin–orbit coupling is only in the values that name it, which are single points with any moment along the normal. Each listed charge's lowest state in the main cell was tested by our DFT code's search for lower electronic states. A charged cell is corrected to a lone defect by our own form of the dielectric-slab correction (after Komsa and others, Phys. Rev. X 4, 031044), with r²SCAN+rVV10's static polarisabilities and the far atoms' potentials.", "lab_check_and_known_error": "This kind missed its lab check for levels, sites and ionisation energies, and passed it for the type of doping. The levels were measured by tunnelling in Mo and W dichalcogenides on substrates, while these sheets are free, and are themselves uncertain by 0.1 to 0.35 eV. With spin–orbit shifts added, HSE06's one-electron levels missed 21 measured depths by 0.30 eV on average (14% of the gap, against a mark of 10%), mostly by being shallower, and ordered 87% of clearly different pairs rightly. Its charge transition levels missed 12 by 0.29 eV (15%), the screened hybrid's by 0.27 (14%), and both ordered only 55% rightly. HSE06 had the measured type of doping in 24 of 26 cases, and the site, shape or spin in 10 of 14, some of them measured on thicker crystals, and two hosts' ionisation energies missed by 3% on average. Before doubtful measurements were set aside those were 25 of 29, 10 of 15 and, for three hosts, 6%. No formation energy was checked against a measurement. In r²SCAN+rVV10, and mostly in Mo and W dichalcogenides, a cell about twice as large moved formation energies and levels by 0.02 eV on average (under 1% of the mean energy or gap), though a shallow carrier's can move by 0.2. In that functional VASP repeated 49 formation energies to 0.02 eV on average (0.7% of their mean size), and 99 levels to under 0.01 eV (0.3% of the gap). In 59 cases from across this kind, a search with three times the starts found an HSE06 state that was over 0.1 eV lower (4% of a typical gap) at 10 of 195 charges, by up to 0.85 eV, though at none in a Mo or W dichalcogenide.", "definitions": "A defect counts as named while its guests stay near their sites and no other atom leaves its own by most of a bond. Other defects of the same atoms, such as swaps, weren't searched in full. Charge transition levels are thermodynamic, between the lowest shapes and spins found at each charge, and include the weakly screened energy of charging a sheet in vacuum. Of the band gaps, only the screened hybrid's and G₀W₀'s have that energy too, so a level just beyond another method's edge (a negative depth) can be inside a free sheet's gap. The screened hybrid's depths can be a few tenths of an eV too large, as its gap is mostly wider than G₀W₀'s and lacks spin–orbit coupling. A substrate or a dielectric would narrow the gap, and make donors and acceptors shallower. A carrier spreads over the cell if its mean weight on the outer half of the atoms is over 60% of that on all. A charge that is only such a carrier isn't counted, and a method that doesn't hold a charge has no value for its levels. A defect that is positive at mid-gap acts as a donor, and one that is negative as an acceptor, while a neutral one may still be a deep trap. There two charges are given where a level lies within 0.1 eV, and a neutral defect's spread carrier counts as given up. The screening length is 2π times the in-plane polarisability. One-electron levels are Kohn–Sham eigenvalues above that method's valence band, aligned by the far atoms with no charge correction. They're among the ten bands on either side of the last filled one, less those that spread over the cell. Without spin or spin–orbit coupling each holds two electrons. HSE06's solid reservoirs have r²SCAN+rVV10's cells, which are scaled to its own minimum unless they hold layers, chains or molecules. In a limit that is rich in one of the host's elements, the monolayer sets the other's, and no further compound is considered. A method in which the monolayer is unstable against its elements has no such limits. Heights count from the bent sheet, and nearest atoms are in Å from the defect's middle, with z along the normal. Moments are Hirshfeld's. A small v is a vacancy.", "notes": ["At the charge +2, r²SCAN+rVV10 didn't hold a further hole at the defect.", "At the charge -1, r²SCAN+rVV10 didn't hold a further electron at the defect.", "At the charge -2, r²SCAN+rVV10 didn't hold a further electron at the defect."], "host_values": {"lattice_constants_Å": {"HSE06": [3.771], "r²SCAN+rVV10": [3.755], "rev-vdW-DF2": [3.75]}, "bonds_in_HSE06_Å": {"Hf–Se": [2.68]}, "band_gap_eV": {"HSE06": 1.36, "screened hybrid": 2.06, "r²SCAN+rVV10": 0.95, "rev-vdW-DF2": 0.57, "r²SCAN+rVV10 with spin–orbit coupling": 0.78, "G₀W₀ from r²SCAN, on HSE06's structure": 2.03}, "valence_band_from_the_vacuum_eV": {"HSE06": -6.14, "screened hybrid": -6.49, "r²SCAN+rVV10": -5.9, "rev-vdW-DF2": -5.69, "r²SCAN+rVV10 with spin–orbit coupling": -5.71}, "static_screening_length_in_r²SCAN+rVV10_Å": 133.8, "formation_energy_eV_per_formula_unit": {"HSE06": -4.65, "r²SCAN+rVV10": -4.4, "rev-vdW-DF2": -3.82}}, "formation_energy_when_neutral_eV": {"caution": "Some of these results are doubtful; see the notes after them.", "from bcc Li": {"HSE06": -0.94, "r²SCAN+rVV10": -1.1, "rev-vdW-DF2": -1.15}, "notes_on_the_results": {"caution": ["A carrier spreads over the cell, so this value depends on the cell's size. In r²SCAN+rVV10 it moves by +0.05 eV from Γ to the zone's boundary."]}}, "energy_released_as_the_free_neutral_atom_joins_the_sheet_eV": {"HSE06": 2.49, "r²SCAN+rVV10": 2.72, "rev-vdW-DF2": 2.71}, "charge_with_the_Fermi_level_at_mid_gap": {"HSE06": "+1", "screened hybrid": "+1", "r²SCAN+rVV10": "+1", "rev-vdW-DF2": "+1"}, "charges_stable_within_the_gap": {"HSE06": [1, 0], "screened hybrid": [1, 0]}, "charge_transition_levels": [{"transition": "(+1/0)", "caution": "Some of these results are doubtful; see the notes after them.", "from_the_vacuum_eV": {"HSE06": -5.0, "screened hybrid": -5.0, "r²SCAN+rVV10": -5.14, "rev-vdW-DF2": -5.31, "r²SCAN+rVV10 with spin–orbit coupling": -5.12}, "above_the_valence_band_eV": {"HSE06": 1.13, "screened hybrid": 1.5, "r²SCAN+rVV10": 0.76, "rev-vdW-DF2": 0.38, "r²SCAN+rVV10 with spin–orbit coupling": 0.59}, "below_the_conduction_band_eV": {"HSE06": 0.23, "screened hybrid": 0.56, "r²SCAN+rVV10": 0.19, "rev-vdW-DF2": 0.19, "r²SCAN+rVV10 with spin–orbit coupling": 0.19}, "notes_on_the_results": {"caution": ["A carrier spreads over the cell, so this is a shallow, band-like level whose depth is mostly set by the cell's size, above all in the screened hybrid. In r²SCAN+rVV10 it moves by +0.04 eV from Γ to the zone's boundary."]}}], "agreement_of_the_methods": "HSE06, r²SCAN+rVV10 and rev-vdW-DF2 agree on the sign of the formation energy from the elements, and span 0.21 eV, or 18% of the largest. HSE06, screened hybrid, r²SCAN+rVV10 and rev-vdW-DF2 agree on its charge at mid-gap. From the vacuum, the 4 functionals' (+1/0) levels span 0.31 eV, or 23% of HSE06's gap.", "states": [{"charge": 1, "method": "HSE06", "net_spin_μB": 0, "structure": "One Li lies 1.25 Å beyond the sheet's outer plane of atoms, in line with a site of Se on the sheet's far side along the normal, with 3 Se at 2.51 Å and 3 Hf at 3.62 Å.", "Bader_charges_e": ["Li +0.90"], "one_electron_levels_in_the_gap_eV": {"HSE06": [], "r²SCAN+rVV10 with spin–orbit coupling": []}, "charge_correction_eV": 0.53, "nearest_atoms": ["Li 0.00 0.00 2.77", "Se 0.00 -2.18 1.52", "Se 1.89 1.09 1.53", "Se -1.89 1.09 1.52", "Hf 0.00 2.21 -0.09", "Hf 1.92 -1.11 -0.09", "Hf -1.92 -1.11 -0.09"], "next_states_found": [{"higher_by_eV": {"HSE06": 0.05}, "net_spin_μB": 0, "structure": "One Li lies 1.40 Å beyond the sheet's outer plane of atoms, in line with a site of Hf along the normal, with 3 Se at 2.56 Å and 1 Hf at 3.16 Å."}]}, {"charge": 0, "method": "HSE06", "net_spin_μB": 1, "structure": "One Li lies 1.18 Å beyond the sheet's outer plane of atoms, in line with a site of Se on the sheet's far side along the normal, with 3 Se at 2.48 Å and 3 Hf at 3.56 Å.", "Bader_charges_e": ["Li +0.90"], "electrons_spread_over_the_cell": 1, "one_electron_levels_in_the_gap_eV": {"HSE06": [], "r²SCAN+rVV10 with spin–orbit coupling": []}, "nearest_atoms": ["Li 0.00 0.00 2.70", "Se 1.89 1.10 1.53", "Se -0.01 -2.19 1.52", "Se -1.90 1.09 1.53", "Hf 1.91 -1.10 -0.09", "Hf -1.92 -1.11 -0.09", "Hf 0.00 2.22 -0.09"], "next_states_found": [{"higher_by_eV": {"HSE06": 0.05}, "net_spin_μB": 1, "structure": "One Li lies 1.35 Å beyond the sheet's outer plane of atoms, in line with a site of Hf along the normal, with 3 Se at 2.54 Å and 1 Hf at 3.10 Å."}]}], "lowest_neutral_shapes_of_the_search": [{"method": "r²SCAN+rVV10, roughly, in the small cell", "above_the_lowest_eV": 0.0, "net_spin_μB": 1, "structure": "One Li lies 1.22 Å beyond the sheet's outer plane of atoms, in line with a site of Se on the sheet's far side along the normal, with 3 Se at 2.50 Å and 3 Hf at 3.58 (×2) and 3.60 Å."}, {"method": "r²SCAN+rVV10, roughly, in the small cell", "above_the_lowest_eV": 0.05, "net_spin_μB": 1, "structure": "One Li lies 1.37 Å beyond the sheet's outer plane of atoms, in line with a site of Hf along the normal, with 3 Se at 2.54 (×2) and 2.55 Å and 1 Hf at 3.11 Å."}], "run_times": ["r²SCAN+rVV10 single point in our DFT code (36 atoms): 17 s on 4 vCPUs (AMD EPYC).", "r²SCAN+rVV10 rough relaxations of the search, up to eight in turn, in our DFT code, 14 runs (37 atoms): 51 to 5,899 s each on 4 vCPUs (AMD EPYC 9755).", "relaxations with a learned potential, and not DFT (37 atoms): 2 s on one shared H100.", "r²SCAN+rVV10 single point in our DFT code, 4 runs (108 to 109 atoms): 53 to 293 s each on 16 vCPUs (AMD EPYC, AMD EPYC 9755, Intel Xeon 6975P-C).", "r²SCAN+rVV10 relaxation in our DFT code, 13 runs (109 atoms): 204 to 3,141 s each on 16 vCPUs (AMD EPYC 9755, Intel Xeon 6975P-C).", "HSE06 single point in our DFT code (108 atoms): 14 s on one H200.", "HSE06 relaxation in our DFT code, 5 runs (109 atoms): 15 to 25 s each on one H100.", "HSE06 search for a lower electronic state in our DFT code, 4 runs (109 atoms): 60 to 92 s each on one H100.", "r²SCAN+rVV10 search for a lower electronic state in our DFT code, 4 runs (109 atoms): 549 to 821 s each on 16 vCPUs (AMD EPYC 9755).", "screened hybrid single point in our DFT code (108 atoms): 35 s on one H200.", "screened hybrid single point with a search for a lower electronic state in our DFT code, 2 runs (109 atoms): 72 to 211 s each on one H100.", "rev-vdW-DF2 single point in our DFT code (108 atoms): 38 s on 16 vCPUs (AMD EPYC).", "rev-vdW-DF2 relaxation with a search for a lower electronic state in our DFT code, 2 runs (109 atoms): 163 to 454 s each on 16 vCPUs (AMD EPYC 9755).", "r²SCAN+rVV10 spin–orbit single point in our DFT code (108 atoms): 21 s on one H100.", "r²SCAN+rVV10 spin–orbit single point with a search for a lower electronic state in our DFT code, 2 runs (109 atoms): 31 to 65 s each on one H100."]}